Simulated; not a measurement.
{"material": "amorphous Ti₆₇W₂₄Si₉ oxide", "nominal_atomic_percent": {"O": 69.14, "Si": 2.78, "Ti": 20.68, "W": 7.41}, "how_its_cells_were_made": "The learned potential PET-MAD-S 1.6 cooled 6 melts of about 99 atoms (starting temperature 2700 to 3100 K) at 60 to 68 K/ps, with its pressure corrected to DFT's, to 45% of their starting temperature, and then to 300 K in a few ps. VASP, in r²SCAN+rVV10 without spin, then relaxed each glass's atoms and volume at 0 K. Springs kept the hot anions from pairing. So fast a quench leaves more disorder than a real glass has, and the composition may really crystallise or unmix.", "cell": "Number 6 of 6. One cell's values scatter about the glass's.", "atoms_in_the_cell": {"O": 70, "Si": 2, "Ti": 21, "W": 8}, "structure": {"method": "A learned potential's quench, last relaxed in r²SCAN+rVV10 by our DFT code.", "cubic_cell_side_angstrom": 10.954, "positions_angstrom": {"O": [[3.32, 1.07, 9.18], [7.78, 3.2, 0.4], [8.31, 5.81, 9.83], [1.89, 2.81, 6.22], [7.78, 7.64, 3.86], [8.6, 7.53, 6.76], [7.05, 6.03, 1.46], [10.52, 4.31, 10.57], [0.58, 4.77, 8.06], [2.13, 10.77, 3.48], [3.78, 8.69, 7.17], [2.06, 7.86, 0.8], [10.07, 9.9, 7.37], [2.82, 4.43, 4.14], [8.41, 8.44, 9.31], [0.41, 1.19, 7.57], [0.02, 6.34, 2.65], [0.15, 6.74, 6.09], [4.78, 1.0, 3.62], [0.27, 0.16, 5.13], [8.88, 0.23, 1.48], [2.89, 2.1, 1.9], [6.03, 1.9, 9.18], [1.4, 4.18, 1.56], [1.3, 2.49, 9.66], [5.29, 10.54, 8.06], [3.6, 3.41, 7.9], [9.59, 2.52, 8.92], [9.5, 4.0, 2.12], [1.53, 9.64, 8.53], [4.76, 3.22, 5.41], [9.05, 8.18, 1.67], [9.52, 1.82, 3.5], [9.92, 10.87, 9.69], [9.06, 5.61, 4.68], [10.26, 8.66, 4.16], [10.79, 7.47, 8.49], [1.54, 9.05, 5.73], [6.78, 9.31, 1.89], [9.05, 1.21, 6.22], [10.23, 3.44, 5.75], [6.2, 7.3, 8.25], [5.27, 6.78, 5.71], [7.71, 0.19, 8.04], [4.25, 0.49, 0.62], [10.9, 9.87, 2.2], [1.51, 0.31, 0.41], [0.1, 9.01, 10.68], [4.99, 3.57, 2.84], [6.43, 10.44, 10.36], [7.27, 3.57, 4.71], [10.34, 1.89, 0.45], [4.01, 9.54, 2.08], [2.02, 8.1, 3.28], [3.78, 3.25, 10.75], [7.9, 4.96, 7.26], [6.51, 9.31, 6.02], [5.14, 7.36, 3.21], [8.24, 10.41, 4.23], [7.09, 1.98, 2.69], [5.03, 7.79, 0.66], [10.64, 6.55, 0.27], [2.68, 5.73, 6.61], [6.42, 1.19, 5.45], [3.66, 9.35, 10.0], [2.24, 6.95, 9.0], [2.66, 0.38, 6.93], [3.52, 5.74, 1.82], [1.06, 2.48, 3.76], [5.84, 4.71, 9.77]], "Si": [[10.7, 2.81, 10.08], [6.4, 0.34, 8.99]], "Ti": [[7.88, 6.51, 8.2], [2.85, 1.65, 0.05], [0.98, 10.47, 6.88], [5.16, 9.67, 0.53], [7.58, 10.95, 5.85], [3.18, 4.02, 5.9], [10.83, 7.82, 1.5], [3.19, 4.06, 2.45], [10.73, 10.95, 0.53], [2.03, 8.43, 10.03], [3.53, 10.31, 8.31], [3.63, 7.53, 1.88], [8.85, 9.78, 2.67], [8.6, 2.2, 1.73], [4.82, 3.27, 9.31], [8.58, 4.26, 5.72], [3.58, 0.41, 2.47], [7.23, 4.88, 10.91], [9.49, 0.98, 7.99], [2.16, 2.06, 7.92], [9.49, 7.25, 5.24]], "W": [[1.09, 9.39, 4.01], [1.21, 6.25, 7.53], [10.8, 4.98, 1.37], [10.74, 1.96, 4.75], [10.01, 9.0, 9.02], [6.72, 7.55, 2.45], [5.43, 8.09, 6.78], [5.86, 2.52, 4.06]]}}, "density": {"method": "The volume that VASP's r²SCAN+rVV10 gave after the learned potential's quench.", "known_error": "It was 4% from the measured density (root mean square) in 45 oxide glasses and dense films.", "g_per_cm3": 4.61}, "thermal_conductivity": {"method": "Calculated by the harmonic theory of Allen and Feldman, in r²SCAN+rVV10 without spin, by our plane-wave PAW DFT code. That relaxed the cell's atoms again at its volume, to 0.003 eV/Å, and found its force constants by perturbation theory, at 500 eV and Γ. They were interpolated to 4×4×4 wavevectors, with the long-ranged forces of the Born charges. A mode's diffusivity sums its couplings to the others by the heat flux, and we gave that sum's delta function a Gaussian's standard deviation of 1.2 meV, which is four spacings of the lower half of the modes. The modes have Bose–Einstein statistics, and the structure is frozen at every temperature. Anharmonicity, the long free paths of sound waves, any electrons' heat and a film's interfaces are left out.", "known_error": "It usually reads low, and it failed its check on films. For about 55 bulk oxide glasses at room temperature, it gave a median 0.8 of the measured value, and 0.65 to 1.1 for eight in ten. About a quarter of those were measured as diffusivities, which we multiplied by our own heat capacities. For 19 oxide and nitride films the median was 0.8 too, but that range was 0.5 to 1.6, and it predicted the changes between one laboratory's films no better than assuming none. In–Zn and In–Ga–Zn oxides read 0.45 to 0.75, and no oxide of Hf or Zr could be checked. Other temperatures are nearly unchecked, and the cold values can be much lower still, as Si₃N₄'s was at 100 K.", "at_300_k_w_per_m_k": 0.799, "along_x_y_and_z_at_300_k_w_per_m_k": [0.82, 0.774, 0.803], "by_temperature_w_per_m_k": {"100 K": 0.39, "150 K": 0.545, "200 K": 0.657, "250 K": 0.739, "300 K": 0.799, "400 K": 0.878, "500 K": 0.925, "600 K": 0.954}}, "dielectric_response": {"method": "Perturbation theory in r²SCAN+rVV10 by our DFT code, on a shifted 2×2×2 mesh, with the ions' part from the harmonic modes at Γ. One soft mode can dominate that part in a cell.", "known_error": "These weren't themselves checked against measurements. In 356 oxide cells both constants were a median 2% above those of a method in VASP, whose static constant erred by about 25% against measured oxides. That one was 1.6 to 1.8 times too high for five of nine films with much La or Zr, and only 0.4 to 0.6 of the four highest measured constants, those of Nb₂O₅, SrTa₂O₆, LaLuO₃ and a bismuth borate.", "electronic_dielectric_constant": 4.61, "static_dielectric_constant": 27.8, "mean_born_charges_e": {"O": -2.37, "Si": 4.17, "Ti": 5.24, "W": 5.98}}, "run_times": ["r²SCAN+rVV10 relaxation, perturbation theory with a field and Allen–Feldman sums in our DFT code (101 atoms): 543 s on 16 vCPUs (AMD EPYC)."]}